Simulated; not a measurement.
{"formula": "Sc3IrZn3Ge2", "space_group": "P-62m", "property": "orbital make-up of the electronic states", "method": {"name": "r²SCAN, with Löwdin's projections of the states", "program": "our DFT code", "known_error": "In our tests on 61 crystals, our DFT code and VASP agreed within 0.05 eV on a centre and 1 point on a share nine times in ten, but another choice of orbitals often changes a share by 10 to 60% of itself, and typically moves a centre by 0.1 eV, or by 0.3 for an early metal's d and 0.7 for a metal's p."}, "notes": ["Our DFT code projects the states on free atoms' orbitals, made orthogonal by Löwdin's method, and our own script averages over energy, so counts and shares are approximate.", "A shell's centre is the mean energy of the middle 80% of its filled states, over all its element's atoms, and its marks are the means around their 10% and 90% points. Its count includes its share of the bonds, so a formally empty shell has one too.", "In our tests against measurement (in arXiv:1505.05245 and arXiv:2007.11150), r²SCAN put the d states of Zn and Cd 1.6 to 3.2 eV too high.", "Energies are from the Fermi level, and states are counted down to −12 eV, or −17 for Sc 3d, Zn 3d, Ge 4s and Ge 4p. A shell may have gaps between its marks, so its centre is a mean and needn't be a level. Weight in a distant band can pull a mark far out, and the centre too.", "Densities of states are of both spins, and are converged to about 5%, except beside narrow peaks and in dips. Those at the Fermi level are averaged over about 0.1 eV, so beside a steep edge they take in its tail.", "The rest of the states lies in shells that aren't named, such as most elements' outer s, or in no orbital, as between the atoms. Most metals' empty p shells aren't projected on, so their neighbours' counts and shares take in part of that weight.", "The d shell of Sc is wide enough to take in part of the neighbours' states, so its weight in the filled states and at the Fermi level can be too high.", "These states are calculated without spin–orbit coupling, which would split Ir 5d."], "values": {"filled_shells": {"Sc 3d": {"electrons_per_atom": 1.9, "centre_eV": -2.06, "lower_mark_eV": -6.1, "upper_mark_eV": -0.3}, "Ir 5d": {"electrons_per_atom": 8.4, "centre_eV": -2.42, "lower_mark_eV": -4.5, "upper_mark_eV": -1.1}, "Zn 3d": {"electrons_per_atom": 9.9, "centre_eV": -7.27, "lower_mark_eV": -7.6, "upper_mark_eV": -7.0}, "Ge 4s": {"electrons_per_atom": 1.5, "centre_eV": -8.96, "lower_mark_eV": -10.2, "upper_mark_eV": -4.6}, "Ge 4p": {"electrons_per_atom": 3.7, "centre_eV": -2.77, "lower_mark_eV": -5.8, "upper_mark_eV": -1.0}}, "states_at_the_fermi_level_per_eV_per_atom": 0.47, "mean_states_per_eV_per_atom_in_ranges_from_the_fermi_level": {"−1.5 to 0 eV": 0.53, "−0.3 to 0 eV": 0.43, "0 to 0.3 eV": 0.44, "0 to 1.5 eV": 0.37}, "shares_at_the_fermi_level_percent": {"Sc 3d": 47, "Ge 4p": 12, "Ir 5d": 9, "Zn 3d": 1, "the rest": 30}, "states_at_the_fermi_level_per_eV_per_atom_of_its_element": {"Sc 3d": 0.66, "Ir 5d": 0.39, "Zn 3d": 0.017, "Ge 4s": 0.008, "Ge 4p": 0.26}}, "structure": {"cell": {"a": 6.646, "c": 4.047}, "sites": [["Sc", "3f", 0.4088, 0, 0], ["Ir", "1a", 0, 0, 0], ["Zn", "3g", 0.7581, 0, 0.5], ["Ge", "2d", "1/3", "2/3", 0.5]], "relaxed_in": "r²SCAN", "starting_structure": "a guess, made by putting other elements into another crystal's structure, and relaxing or resizing it with learned potentials"}, "ground_state": {"method": "r²SCAN", "program": "our DFT code", "energy_above_hull_meV_per_atom": 0, "magnetic_order": "none"}, "notes_on_the_results": {"notes": ["Within 1.5 eV of the Fermi level the density of states, per eV and atom and averaged over about 0.1 eV, is highest (0.92) at the upper end of that range. Within 1.5 eV of the Fermi level it is lowest (0.25) at +0.90 eV."]}, "run_times": {"this_property": ["Our DFT code, r²SCAN single point with density of states (9 atoms, 324 k-points, 2,304-point k-mesh for the density of states): 25 s on 16 vCPUs (AMD EPYC)."]}}